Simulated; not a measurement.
{"property": "binding energies and charge levels of a defect pair", "host": "polar orthorhombic HfO₂", "formula": "HfO2", "space_group": "Pca2_1", "defect": "Mg on a site of Hf next to Sc on a site of Hf", "symbol": "Mg_Hf–Sc_Hf", "method": "The defects' values and the gaps are calculated by DFT, and not measured. The main ones are the hybrid HSE06's, with PBE0's and r²SCAN's beside them where those were obtained. The program is the DFT code, a plane-wave PAW code, at 420 eV, with one mean-value k-point in each supercell. In every functional the cell is held at r²SCAN's lattice, and the host's sites and the distances between them are r²SCAN's. At each charge r²SCAN relaxed many starts in the small cell (sites, bonds made or broken, spins and random moves), and the best of those in the main cell. HSE06 then relaxed the best few at the charges that might be stable, with further starts where a carrier might settle on one atom. PBE0, whose gap is wider, relaxed HSE06's lowest states again. Charged cells have Kumagai and Oba's correction (Phys. Rev. B 89, 195205), by our own code, with the static permittivity. Band edges are the perfect crystal's in the same functional, a hybrid's from a coarse mesh plus r²SCAN's change to a fine one, and they aren't shifted to the measured gap. As a check of the size, r²SCAN's lowest structures were relaxed again in the large cell. There is no spin–orbit coupling, dispersion term or vibrational energy. Each run's spin is collinear and fixed. Open shells with no net spin were tried only on dangling bonds in a covalent crystal, or where some moments had turned over by themselves. Holes on separate anions were mostly tried only with parallel spins, so their net spin is undecided.", "known_error": "Against 60 measured levels of pairs, most of them in Si and none a deep one in an oxide, this method's HSE06 missed by 0.09 eV on average and by at most 0.42, so close levels or spins may be in the wrong order, and 14 of the 60 came out metastable or at or beyond a band's edge. Against 18 measured binding energies HSE06 missed by 0.21 eV on average and by at most 0.74, nearly always binding too strongly. Other functionals' values weren't checked against measurements. Levels in wide-gap oxides and nitrides are probably less sure, since they move with the share of exact exchange. The large cell moved about 95% of r²SCAN's levels and bindings by 0.09 eV or less, though it tends to move a layered host's further. Searching 61 defects again, with three times the random moves, found a lower state in HSE06 for 5 of them, by 0.2 to 0.5 eV, and at 7 of 183 stable charges.", "definitions": "The two parts are nearest neighbours of their kinds of site, and an interstitial lies beside its partner or on an atom beside it. A binding energy is the separate parts' energy less the pair's, so it's positive where they attract. At a fixed charge the parts share it in the cheapest way that their counted states allow, which may leave a hole (h⁺) or an electron (e⁻) to the crystal. At a given Fermi level each has its own stable charge, and electrons come and go at that level. A neutral defect is the lowest of its neutral state and its charged ones with their carriers given to the crystal, at the band's edge or self-trapped. Each charge has the lowest sites, shape and spin that were found for it, so a level may join states on unlike sites. Levels are thermodynamic. Stable charges, structures and unlabelled values are HSE06's. A level at or just beyond an edge is of a localised state, and may lie inside the real gap, above all where HSE06's is too narrow. Another functional's values are for the same charges, from its own valence band, and may lie outside its own gap. They're left out where no such state was obtained in it, or its lowest isn't counted. A state isn't counted if a carrier has over 30% of its weight spread on the far half of the atoms, so shallow, hydrogen-like levels are missing, and such a donor or acceptor shows as charged across the gap. Nor is one in which the host breaks down at an extreme charge, by joining its anions with more holes than the parts bring or by further atoms leaving their sites, though most that have a milder charge's shape do count, as do most pairs with v_O at +2. Such states weren't searched in full. A state's energy is its cell's less the perfect cell's, with its electrons exchanged at the valence band's top and no reservoir for its atoms. Its nearest atoms are in Å from its middle. An atom's moment is the spin in its share of the cell, which can be a neighbour's dangling bond's. A small v is a vacancy.", "notes_with_values_in_HSE06_unless_they_name_another_method": ["At charges of +5 and above the search is much less sure in this polar host. In HSE06, like defects in polar HfO₂ and Hf₀.₅Zr₀.₅O₂ differed there by up to 2 eV.", "Some of these results are doubtful; see the notes after them."], "band_gap_eV": {"HSE06": 6.08, "PBE0": 6.85, "r2SCAN": 4.94}, "binding_energies": {"at_fixed_charge": [{"reaction": "Mg_Hf(+1) + Sc_Hf(0) → Mg_Hf–Sc_Hf(+1)", "binding_eV": {"HSE06": 0.71, "PBE0": 0.72, "r2SCAN": 0.66, "r2SCAN_in_the_large_cell": 0.7}}, {"reaction": "Mg_Hf(+1) + Sc_Hf(-1) → Mg_Hf–Sc_Hf(0)", "binding_eV": {"HSE06": 0.93, "PBE0": 0.94, "r2SCAN": 0.89, "r2SCAN_in_the_large_cell": 0.92}}, {"reaction": "Mg_Hf(0) + Sc_Hf(-1) → Mg_Hf–Sc_Hf(-1)", "binding_eV": {"HSE06": 0.82, "PBE0": 0.83, "r2SCAN": 0.77, "r2SCAN_in_the_large_cell": 0.77}}, {"reaction": "Mg_Hf(-2) + Sc_Hf(-1) → Mg_Hf–Sc_Hf(-3)", "binding_eV": {"HSE06": -0.28, "PBE0": -0.28, "r2SCAN": -0.28, "r2SCAN_in_the_large_cell": -0.31}}], "by_fermi_level_in_HSE06": [{"fermi_level": "the host's own trapped hole's", "reaction": "Mg_Hf(+1) + Sc_Hf(+1) + e⁻ → Mg_Hf–Sc_Hf(+1)", "doubt": "Undecided, since in HSE06 it would move by -1.4 eV with the rearranged states that aren't counted.", "binding_eV": {"HSE06": 0.5}}, {"fermi_level": "mid-gap", "reaction": "Mg_Hf(-2) + Sc_Hf(-1) → Mg_Hf–Sc_Hf(-3)", "binding_eV": {"HSE06": -0.28}}, {"fermi_level": "the conduction band's bottom", "reaction": "Mg_Hf(-2) + Sc_Hf(-1) → Mg_Hf–Sc_Hf(-3)", "binding_eV": {"HSE06": -0.28}}], "between_neutral_defects_in_HSE06": {"binding_eV": {"HSE06": 0.98}, "with_their_carriers_in_the_crystal": []}}, "stable_charges_in_HSE06": [1, 0, -1, -3], "charge_transition_levels": [{"transition": "(+1/0)", "above_valence_band_eV": {"HSE06": 0.49, "PBE0": 0.88, "r2SCAN": -0.16, "r2SCAN_in_the_large_cell": -0.14}, "below_conduction_band_in_HSE06_eV": 5.59}, {"transition": "(0/-1)", "above_valence_band_eV": {"HSE06": 0.87, "PBE0": 1.26, "r2SCAN": 0.2, "r2SCAN_in_the_large_cell": 0.21}, "below_conduction_band_in_HSE06_eV": 5.21}, {"transition": "(-1/-3)", "above_valence_band_eV": {"HSE06": 1.69, "PBE0": 2.08, "r2SCAN": 0.81, "r2SCAN_in_the_large_cell": 0.82}, "below_conduction_band_in_HSE06_eV": 4.39}], "levels_of_metastable_charges_between": [{"transition": "(-1/-2)", "above_valence_band_eV": {"HSE06": 1.94, "r2SCAN": 0.9}, "below_conduction_band_in_HSE06_eV": 4.14}, {"transition": "(-2/-3)", "above_valence_band_eV": {"HSE06": 1.44, "r2SCAN": 0.71}, "below_conduction_band_in_HSE06_eV": 4.65}], "parts_alone": {"Mg_Hf": {"stable_charges_in_HSE06": [1, 0, -2], "charge_transition_levels": [{"transition": "(+1/0)", "above_valence_band_eV": {"HSE06": 0.76, "PBE0": 1.15, "r2SCAN": 0.08, "r2SCAN_in_the_large_cell": 0.05}, "below_conduction_band_in_HSE06_eV": 5.32}, {"transition": "(0/-2)", "above_valence_band_eV": {"HSE06": 1.14, "PBE0": 1.52, "r2SCAN": 0.28, "r2SCAN_in_the_large_cell": 0.28}, "below_conduction_band_in_HSE06_eV": 4.95}], "levels_of_metastable_charges_between": [{"transition": "(0/-1)", "above_valence_band_eV": {"HSE06": 1.17, "PBE0": 1.55, "r2SCAN": 0.16, "r2SCAN_in_the_large_cell": 0.16}, "below_conduction_band_in_HSE06_eV": 4.91}, {"transition": "(-1/-2)", "above_valence_band_eV": {"HSE06": 1.1, "PBE0": 1.49, "r2SCAN": 0.41, "r2SCAN_in_the_large_cell": 0.4}, "below_conduction_band_in_HSE06_eV": 4.98}]}, "Sc_Hf": {"stable_charges_in_HSE06": [1, 0, -1], "charge_transition_levels": [{"transition": "(+1/0)", "above_valence_band_eV": {"HSE06": 0.51, "PBE0": 0.89, "r2SCAN": -0.1, "r2SCAN_in_the_large_cell": -0.1}, "below_conduction_band_in_HSE06_eV": 5.58}, {"transition": "(0/-1)", "above_valence_band_eV": {"HSE06": 0.71, "PBE0": 1.1, "r2SCAN": 0.07, "r2SCAN_in_the_large_cell": 0.08}, "below_conduction_band_in_HSE06_eV": 5.37}]}}, "states": [{"method": "HSE06", "charge": 1, "stable_for_fermi_levels_eV": [0.0, 0.49], "net_spin_μB": 2, "structure": "One Mg lies 0.34 Å from a 7-fold site of Hf, with 7 O at 1.97 to 2.42 Å. One Sc lies on a 7-fold site of Hf, with 6 O at 1.98 to 2.22 Å. Those two atoms are 4.16 Å apart. Of the host's other atoms, these have drawn together: O–O from 2.72 to 1.46 Å. Its largest moments, in μB, are 0.85 on O and 0.80 on O.", "energy_eV": {"HSE06": 27392.494}, "of_which_Kumagai_Oba_correction_eV": -0.279, "nearest_atoms": ["Mg 1.32 -1.60 -0.06", "Sc -1.32 1.60 0.06", "O 1.42 0.16 -0.94", "O -0.05 -2.27 1.20", "O -2.70 2.45 1.20", "O 2.47 -2.66 -1.41", "O 2.60 -2.64 1.20", "O -0.13 2.61 -1.34", "O -0.61 0.40 1.65", "O -0.07 2.87 1.19", "O -2.00 -0.22 -0.85", "O -0.29 -2.26 -1.38", "O -2.84 2.40 -1.35", "O 2.86 -0.07 -0.94", "O 2.00 -0.18 1.78"], "next_state_found": {"method": "HSE06", "higher_by_eV": {"HSE06": 0.98}, "net_spin_μB": 2, "structure": "One Mg lies 0.34 Å from a 7-fold site of Hf, with 7 O at 1.95 to 2.48 Å. One Sc lies on a 7-fold site of Hf, with 7 O at 2.04 to 2.28 Å. Those two atoms are 3.77 Å apart. Of the host's other atoms, these have drawn together: O–O from 2.54 to 1.46 Å. Of the host's other atoms, these have drawn apart: Hf–O from 2.14 to 3.12 Å. Its largest moments, in μB, are 0.89 on O and 0.79 on O."}}, {"method": "HSE06", "charge": 0, "stable_for_fermi_levels_eV": [0.49, 0.87], "net_spin_μB": 1, "structure": "One Mg lies 0.35 Å from a 7-fold site of Hf, with 7 O at 1.97 to 2.43 Å. One Sc lies on a 7-fold site of Hf, with 6 O at 2.01 to 2.25 Å. Those two atoms are 4.10 Å apart. Of the host's other atoms, these have drawn together: O–O from 2.72 to 1.46 Å. Its largest moments, in μB, are 0.80 on O.", "energy_eV": {"HSE06": 27392.986}, "of_which_Kumagai_Oba_correction_eV": 0, "nearest_atoms": ["Mg 1.36 -1.54 -0.04", "Sc -1.36 1.54 0.04", "O 0.00 -2.20 1.23", "O 1.45 0.23 -0.91", "O -2.67 2.50 1.21", "O -2.00 -0.20 -0.78", "O 2.52 -2.59 -1.38", "O 2.64 -2.56 1.24", "O -0.13 2.65 -1.31", "O -0.57 0.47 1.74", "O -0.22 -2.25 -1.37", "O -0.04 2.92 1.21", "O -2.84 2.52 -1.34", "O 2.89 0.00 -0.91", "O 2.03 -0.11 1.81"], "next_state_found": {"method": "HSE06", "higher_by_eV": {"HSE06": 0.18}, "net_spin_μB": 1, "structure": "One O lies between the sites, with 1 O at 1.45 Å, 1 Mg at 2.19 Å, 1 Sc at 2.25 Å and 1 Hf at 2.28 Å. One Mg lies on a 7-fold site of Hf, with 6 O at 2.07 to 2.19 Å. One Sc lies on a 7-fold site of Hf, with 7 O at 2.03 to 2.27 Å. A 3-fold site of O is empty, 1.42 Å from the O, 2.23 Å from the Mg and 2.29 Å from the Sc. Of the host's other atoms, these have drawn together: O–Hf from 3.43 to 2.62 Å. Its largest moments, in μB, are 0.63 on O and 0.33 on O."}}, {"method": "HSE06", "charge": -1, "stable_for_fermi_levels_eV": [0.87, 1.69], "net_spin_μB": 0, "structure": "One Mg lies 0.31 Å from a 7-fold site of Hf, with 7 O at 1.97 to 2.36 Å. One Sc lies on a 7-fold site of Hf, with 6 O at 2.01 to 2.26 Å. Those two atoms are 4.05 Å apart. Of the host's other atoms, these have drawn together: O–O from 2.72 to 1.46 Å.", "energy_eV": {"HSE06": 27393.856}, "of_which_Kumagai_Oba_correction_eV": 0.418, "nearest_atoms": ["Mg 1.38 -1.48 0.04", "Sc -1.38 1.48 -0.04", "O -0.05 -2.27 1.14", "O 1.44 0.19 -1.00", "O -2.70 2.45 1.13", "O -2.03 -0.25 -0.87", "O 2.63 -2.67 1.16", "O -0.68 0.43 1.66", "O -0.15 2.59 -1.41", "O 2.49 -2.62 -1.44", "O 1.94 -0.27 1.78", "O -0.03 2.82 1.12", "O -2.87 2.47 -1.42", "O 2.88 -0.05 -0.99", "O -0.25 -2.30 -1.46"], "next_state_found": {"method": "HSE06", "higher_by_eV": {"HSE06": 0.2}, "net_spin_μB": 0, "structure": "One Mg lies 0.31 Å from a 7-fold site of Hf, with 7 O at 1.96 to 2.37 Å. One Sc lies on a 7-fold site of Hf, with 7 O at 2.04 to 2.24 Å. Those two atoms are 4.05 Å apart. Of the host's other atoms, these have drawn together: O–O from 2.72 to 1.46 Å. Of the host's other atoms, these have drawn apart: Hf–O from 2.14 to 3.24 Å."}}, {"method": "HSE06", "charge": -2, "stable_for_fermi_levels_eV": null, "net_spin_μB": 1, "structure": "One Mg lies on a 7-fold site of Hf, with 7 O at 2.09 to 2.50 Å. One Sc lies on a 7-fold site of Hf, with 7 O at 2.04 to 2.31 Å. Those two atoms are 3.90 Å apart. Its largest moments, in μB, are 0.86 on O.", "energy_eV": {"HSE06": 27395.797}, "of_which_Kumagai_Oba_correction_eV": 0.971}, {"method": "HSE06", "charge": -3, "stable_for_fermi_levels_eV": [1.69, 6.08], "net_spin_μB": 0, "structure": "One Mg lies on a 7-fold site of Hf, with 7 O at 2.05 to 2.54 Å. One Sc lies on a 7-fold site of Hf, with 7 O at 2.05 to 2.27 Å. Those two atoms are 3.81 Å apart.", "energy_eV": {"HSE06": 27397.236}, "of_which_Kumagai_Oba_correction_eV": 1.683, "nearest_atoms": ["Mg 1.48 0.04 -1.20", "Sc -1.48 -0.04 1.20", "O -0.63 1.69 0.51", "O 0.55 1.65 -2.06", "O 0.07 -1.04 -0.11", "O 2.02 0.97 0.62", "O -0.08 -1.01 2.47", "O 3.21 0.99 -2.07", "O -3.26 0.98 0.46", "O -2.61 -1.43 -0.07", "O -2.04 0.97 3.08", "O 2.72 -1.41 -0.03", "O -2.74 -1.41 2.49", "O 2.56 -1.46 -2.62", "O -0.22 -1.12 -2.68"], "next_state_found": {"method": "HSE06", "higher_by_eV": {"HSE06": 0.04}, "net_spin_μB": 0, "structure": "One Mg lies on a 7-fold site of Hf, with 7 O at 2.05 to 2.57 Å. One Sc lies on a 7-fold site of Hf, with 7 O at 2.00 to 2.35 Å. Those two atoms are 3.61 Å apart."}}, {"method": "HSE06", "charge": -4, "stable_for_fermi_levels_eV": null, "net_spin_μB": 1, "structure": "One Mg lies on a 7-fold site of Hf, with 7 O at 2.03 to 2.50 Å. One Sc lies on a 7-fold site of Hf, with 7 O at 2.05 to 2.47 Å. Those two atoms are 3.61 Å apart. Its largest moments, in μB, are 0.23 on Hf and 0.23 on Hf.", "energy_eV": {"HSE06": 27403.515}, "of_which_Kumagai_Oba_correction_eV": 2.466}, {"method": "HSE06", "charge": -5, "stable_for_fermi_levels_eV": null, "net_spin_μB": 0, "structure": "One Mg lies on a 7-fold site of Hf, with 7 O at 2.00 to 2.54 Å. One Sc lies on a 7-fold site of Hf, with 7 O at 2.08 to 2.72 Å. Those two atoms are 3.92 Å apart. Of the host's other atoms, these have drawn together: O–Hf from 3.25 to 2.42 Å.", "energy_eV": {"HSE06": 27409.565}, "of_which_Kumagai_Oba_correction_eV": 3.466}, {"method": "HSE06", "charge": -6, "stable_for_fermi_levels_eV": null, "net_spin_μB": 1, "structure": "One Mg lies on a 7-fold site of Hf, with 7 O at 2.02 to 2.55 Å. One Sc lies on a 7-fold site of Hf, with 7 O at 2.06 to 2.38 Å. Those two atoms are 3.62 Å apart. Of the host's other atoms, these have drawn together: Hf–Hf from 3.75 to 3.07 Å, Hf–O from 3.25 to 2.54 Å and Hf–O from 3.43 to 2.65 Å. Of the host's other atoms, these have drawn apart: Hf–O from 2.24 to 2.92 Å. Its largest moments, in μB, are 0.28 on Hf and 0.11 on Sc.", "energy_eV": {"HSE06": 27415.689}, "of_which_Kumagai_Oba_correction_eV": 4.501}, {"method": "HSE06", "charge": -7, "stable_for_fermi_levels_eV": null, "net_spin_μB": 0, "structure": "One Mg lies on a 7-fold site of Hf, with 7 O at 2.05 to 2.41 Å. One Sc lies on a 7-fold site of Hf, with 7 O at 2.10 to 2.39 Å. Those two atoms are 3.71 Å apart. Of the host's other atoms, these have drawn together: Hf–Hf from 3.75 to 2.97 Å, Hf–O from 3.25 to 2.61 Å and Hf–O from 3.43 to 2.36 Å. Of the host's other atoms, these have drawn apart: Hf–O from 2.14 to 2.87 Å and Hf–O from 2.24 to 3.02 Å.", "energy_eV": {"HSE06": 27421.753}, "of_which_Kumagai_Oba_correction_eV": 5.72}], "search": {"charges_tried": [-8, -7, -6, -5, -4, -3, -2, -1, 0, 1, 2], "r2SCAN_relaxations_in_the_small_cell": 614, "r2SCAN_relaxations_in_the_main_cell": 75, "HSE06_relaxations": 63}, "host_crystal": {"lattice": "relaxed in r²SCAN", "primitive_cell_Å": ["0.0000 5.0304 0.0000", "0.0000 0.0000 5.0591", "5.2463 0.0000 0.0000"], "atoms_Å": ["Hf 0.1704 1.1720 0.0018", "Hf 5.0759 3.8585 2.5313", "Hf 2.4527 1.1720 2.5313", "Hf 2.7936 3.8585 0.0018", "O 0.6975 2.1630 1.8247", "O 4.5489 2.8675 4.3542", "O 1.9257 2.1630 4.3542", "O 3.3206 2.8675 1.8247", "O 1.2181 4.8348 3.7957", "O 4.0283 0.1956 1.2662", "O 1.4051 4.8348 1.2662", "O 3.8412 0.1956 3.7957"], "static_permittivity_in_r2SCAN_xx_yy_zz": [19.2, 23.7, 22.0], "supercells": {"small": {"atoms": 96, "nearest_image_Å": 10.5}, "main": {"atoms": 144, "nearest_image_Å": 12.4, "matrix": [[-2, 1, -1], [1, -2, -1], [-1, -2, 1]], "k_point": [0.188, 0.187, -0.25]}, "large": {"atoms": 312, "nearest_image_Å": 16}}}, "notes_on_the_results": {"notes_with_values_in_HSE06_unless_they_name_another_method": ["In HSE06 this host's cell holds several electrons about 0.5 eV under the conduction band even around isovalent Zr, so a level within 0.7 eV of that band may be partly the host's own.", "Mg_Hf–Sc_Hf(+1) has more bonds between the host's anions than at -3, so its further holes may be held by the rearranged host as much as by the defect.", "Mg_Hf–Sc_Hf(+1) has a state in which atoms of the host have joined or left their sites to take the further holes, which isn't counted. It would lie under the less positive charges for a Fermi level below 1.08 eV. The state that is given lies 0.80 eV above it.", "Mg_Hf–Sc_Hf(+2) has a state in which atoms of the host have joined or left their sites to take the further holes, which isn't counted. It would lie under the less positive charges for a Fermi level below 0.42 eV.", "Mg_Hf(+1) has more bonds between the host's anions than at -2, so its further holes may be held by the rearranged host as much as by the defect.", "Mg_Hf(0) has more of the host's atoms off their sites than at -2, so its further carriers may be held by the rearranged host as much as by the defect.", "As the cell gives it, Mg_Hf would also take the charge -4 and -6 within 0.7 eV of the conduction band. That isn't counted, as those electrons may be the host's own, and so may those of any level as near to that band.", "Mg_Hf(+1) has a state in which atoms of the host have joined or left their sites to take the further holes, which isn't counted. It would lie under the less positive charges for a Fermi level below 0.99 eV. The state that is given lies 0.23 eV above it.", "Mg_Hf(+2) has a state in which atoms of the host have joined or left their sites to take the further holes, which isn't counted. It would lie under the less positive charges for a Fermi level below 1.16 eV.", "As the cell gives it, Sc_Hf would also take the charge -5 within 0.7 eV of the conduction band. That isn't counted, as those electrons may be the host's own, and so may those of any level as near to that band.", "Sc_Hf(+1) has a state in which atoms of the host have joined or left their sites to take the further holes, which isn't counted. It would lie under the less positive charges for a Fermi level below 0.88 eV. The state that is given lies 0.53 eV above it.", "Sc_Hf(+2) has a state in which atoms of the host have joined or left their sites to take the further holes, which isn't counted. It would lie under the less positive charges for a Fermi level below 0.80 eV.", "In HSE06 the host traps a hole by itself, 0.30 eV from the band's edge, so a further one that a defect holds no more than 0.05 eV deeper isn't counted."]}, "run_times": ["search of many r²SCAN relaxations, four at a time, in the small cell, 14 runs (96 atoms): 1,475 to 5,009 s each on 16 vCPUs (AMD EPYC).", "r²SCAN relaxation, in the main cell, 76 runs: 77 to 609 s each on 8 vCPUs (AMD EPYC, Intel Xeon).", "HSE06 band edges, in the primitive cell (12 atoms): 27 s on 32 vCPUs (AMD EPYC).", "r²SCAN band edges, in the primitive cell, 2 runs (12 atoms): 8 to 29 s each on 32 vCPUs (AMD EPYC).", "HSE06 relaxation, in the main cell, 64 runs: 7 to 37 s each on one H100.", "r²SCAN relaxation, in the large cell, 6 runs: 5 to 17 s each on one H100.", "PBE0 relaxation, in the main cell, 6 runs: 6 to 13 s each on one H100.", "PBE0 band edges, in the primitive cell (12 atoms): 25 s on 32 vCPUs (AMD EPYC)."]}